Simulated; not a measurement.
{"formula": "AgZn2InS4", "space_group": "I-42m", "property": "point defect", "of": {"defect": "Mg on In's site"}, "method": {"name": "r²SCAN supercell at one k-point, searched from several starting structures in PBEsol, corrected for its size, and set against HSE06's band edges", "program": "VASP 6.6.1, with our DFT code for the band edges and the permittivity, and pydefect 0.10.1 for the correction", "known_error": "Twenty-four acceptors' levels were 0.26 eV from measured ones on average, and mostly too deep; formation energies were 0.5 eV off for Schottky and Frenkel pairs, nearly all in halides, and a like calculation of neutral oxygen vacancies was 0.8 eV off."}, "notes": ["Charges from +1 to −1 were calculated, in a supercell of 48 atoms whose images lie 10.5 Å apart. There, at one mean-value k-point, away from Γ, VASP relaxed nine defect structures with PBEsol, and then, with r²SCAN, the best at each charge that the defect held. A relaxation stops, often at its first step in the second functional, once it is predicted to gain under 4 meV more in the first or 8 meV in the second, and that gain is counted. One that runs out of steps may have up to 50 meV left. The size correction (after Kumagai and Oba) uses a static permittivity of 9.1 to 9.3 by axis.", "This Mg has no valence electron left to give once the defect's charge is −1, so at +1 the further holes are on the host's atoms. Only the nearest neighbours are listed, so longer bonds may be left out.", "The remaining notes are on the crystal's structure and ground state.", "r²SCAN puts Cu's and Ag's filled d levels too high, so such a compound's gap is typically 0.6 to 1.1 eV too narrow, and can close."], "caution": "Some of these results are doubtful; see the notes after them.", "values": {"host_band_gap_eV": 2.18, "stable_charges": [0, -1], "further_charges_may_be_stable": true, "transition_levels": [{"charges": "0/-1", "above_valence_band_eV": null, "below_conduction_band_eV": null}], "formation_energy_with_fermi_level_at_valence_band_top_eV": {"0": null, "-1": 1.38}, "formation_energy_with_fermi_level_in_mid_gap_eV": 0.29, "growth_for_these_energies": {"favours_the_defect": "most", "chemical_potentials_from_elements_at_0_K_eV": {"Mg": -3.32, "In": -2.06}, "in_equilibrium_with": ["the phases into which the crystal would decompose, in its place", "solid AgInS₂ from the Materials Project", "solid AgS₂ (structure by analogy)", "solid Ag₂S from the Materials Project", "solid MgS from the Materials Project"]}}, "structure": {"cell": {"a": 5.588, "c": 11.236}, "sites": [["Ag", "2a", 0, 0, 0], ["Zn", "4d", 0, 0.5, 0.25], ["In", "2b", 0, 0, 0.5], ["S", "8i", 0.2455, 0.2455, 0.3637]], "relaxed_in": "r²SCAN", "starting_structure": "a calculated one, made by putting other elements into a structure from the Materials Project or the Crystallography Open Database and relaxing it with the learned potential PET-OMat"}, "ground_state": {"method": "r²SCAN", "program": "our DFT code", "energy_above_hull_meV_per_atom": 18, "magnetic_order": "none"}, "notes_on_the_results": {"notes": ["Aligned by the mean electrostatic potential, HSE06's valence-band top lies 0.46 eV below r²SCAN's, and its conduction-band bottom 0.20 eV above r²SCAN's, whose gap is 1.52 eV with the supercell's settings. Unless it is said below, a deep level stays put while those edges move, so its depth changes by that edge's shift.", "The level (0/−1) isn't settled: at a charge of 0, the search for a trapped hole found only one that has at most a quarter of its orbital on any one atom, and whose depth this method can't give. Such a carrier can still be a small polaron that one atom shares with its neighbours. By r²SCAN or r²SCAN+rVV10, with the self-interaction taken out, most that we examined had over two thirds of their orbital on seven atoms. Whatever that state's energy, the charges +1 and −1 cross 0.09 eV above the valence-band top and 2.08 eV below the conduction-band bottom, so the acceptor level is at least that deep.", "At a charge of −1, it has 4 S at 2.43 Å, where In had 4 S at 2.47 Å. At a charge of +1, it has 4 S at 2.34 to 2.50 Å, where In had 4 S at 2.47 Å, and lies 0.4 Å off the site, and 2 S atoms have moved 0.9 Å off their sites, and two S have formed a bond of 2.14 Å.", "These energies put the crystal 18 meV per atom above its competing phases of other formulas, which is within the functional's error, so it is taken as level with them, which narrows the chemical potentials' range or fixes them.", "These further numbers aren't settled. At a charge of 0 the search for a trapped hole found one that is bound by 0.33 eV, but only 18% of it lies on its leading atom. The distortion that traps the hole costs 0.18 eV, so that its light would peak at 1.67 eV.", "Whether a charge more positive than 0 is stable isn't known, since that turns on an energy that this method can't give.", "These numbers aren't settled, and are only for information. With the Fermi level at the valence-band top, the formation energy came out at 1.19 eV at a charge of +1 and 1.26 eV or less at 0. A bound isn't a run's energy, but that of the next charge with a weakly bound carrier added.", "With the Fermi level less than 0.80 eV below the conduction-band bottom its energy is below zero, so it would form until it had pushed the Fermi level back."]}, "run_times": {"this_property": ["Our DFT code, r²SCAN single point (8 atoms, 75 k-points): 9 s on 4 vCPUs (AMD EPYC).", "Our DFT code, HSE06 single point (8 atoms, 75 k-points): 25 s on 16 vCPUs (AMD EPYC).", "Our DFT code, r²SCAN single point with band energies (8 atoms, 147 k-points, bands at 4 k-points): 10 s on 4 vCPUs (AMD EPYC).", "Our DFT code, r²SCAN DFPT Γ-point phonons, permittivity and Born charges with their ground state (8 atoms, 5×5×5 k-mesh, 7×7×7 k-mesh for the density and further k-points of its own for the field's response): 28 s on 16 vCPUs (AMD EPYC).", "pydefect, finite-size charge corrections, 11 runs: 2 to 3 s each on 4 vCPUs, summing to 23 s.", "Its runs, timed or not, include those on the perfect crystal, and any on an element, but not those behind its hull of competing phases."]}}